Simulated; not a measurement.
{"formula": "Ba7Bi4O", "space_group": "C2/m", "property": "orbital make-up of the electronic states", "method": {"name": "r²SCAN+rVV10, with Löwdin's projections of the states", "program": "our DFT code", "known_error": "In our tests on 61 crystals, our DFT code and VASP agreed within 0.05 eV on a centre and 1 point on a share nine times in ten, but another choice of orbitals often changes a share by 10 to 60% of itself, and typically moves a centre by 0.1 eV, or by 0.3 for an early metal's d and 0.7 for a metal's p."}, "notes": ["Our DFT code projects the states on free atoms' orbitals, made orthogonal by Löwdin's method, and our own script averages over energy, so counts and shares are approximate.", "A shell's centre is the mean energy of the middle 80% of its filled states, over all its element's atoms, and its marks are the means around their 10% and 90% points. Its count includes its share of the bonds, so a formally empty shell has one too.", "What a shell has below the lowest energy that is counted, as in the 2s bands of N, O and F, is left out, so its count can be short.", "Energies are from the valence-band top, and states are counted down to −12 eV, or −17 for Ba 5p and Bi 6s. A shell may have gaps between its marks, so its centre is a mean and needn't be a level. Weight in a distant band can pull a mark far out, and the centre too.", "The shares of the highest filled and the lowest empty state are means over any states that are degenerate with them. Those within 0.3 eV can differ, since a flatter band nearby can outweigh that state.", "The rest of the states lies in shells that aren't named, such as most elements' outer s, or in no orbital, as between the atoms. Most metals' empty p shells aren't projected on, so their neighbours' counts and shares take in part of that weight.", "The empty d shell of Ba is projected on for the shares, and not for the counts.", "The d shell of Ba is wide enough to take in part of the neighbours' states, so its weight in the filled states can be too high.", "These states are calculated without spin–orbit coupling, which would split Ba 5p and Bi 6p.", "The remaining notes are on the crystal's structure and ground state.", "Without spin–orbit coupling, the gap in r²SCAN+rVV10 of a compound of Pb, Bi or Po can be far wider than the real one, as it is in PbTe and Bi₂Te₃.", "With spin–orbit coupling a gap in r²SCAN+rVV10 is usually too narrow, so it needn't be nearer the real one than the gap without."], "values": {"filled_shells": {"Ba 5p": {"electrons_per_atom": 5.9, "centre_eV": -13.51, "lower_mark_eV": -13.9, "upper_mark_eV": -12.9}, "Bi 6s": {"electrons_per_atom": 1.8, "centre_eV": -9.37, "lower_mark_eV": -9.9, "upper_mark_eV": -9.2}, "Bi 6p": {"electrons_per_atom": 4.8, "centre_eV": -0.87, "lower_mark_eV": -1.5, "upper_mark_eV": -0.3}, "O 2p": {"electrons_per_atom": 5.3, "centre_eV": -2.34, "lower_mark_eV": -2.8, "upper_mark_eV": -2.1}}, "shares_within_0.3_eV_of_the_valence_band_top_percent": {"Bi 6p": 69, "Ba 5d": 24, "O 2p": 1, "the rest": 5}, "shares_within_0.3_eV_of_the_conduction_band_bottom_percent": {"Ba 5d": 84, "Bi 6p": 3, "O 2p": 1, "Bi 6s": 1, "the rest": 10}, "shares_of_the_highest_filled_state_percent": {"Bi 6p": 70, "Ba 5d": 25, "O 2p": 1, "the rest": 4}, "shares_of_the_lowest_empty_state_percent": {"Ba 5d": 88, "Bi 6p": 2, "Bi 6s": 1, "the rest": 9}}, "structure": {"cell": {"a": 18.306, "b": 5.809, "c": 12.492, "beta": 127.83}, "sites": [["Ba", "2a", 0, 0, 0], ["Ba", "4i", 0.1411, 0, 0.5367], ["Ba", "4i", 0.2907, 0, 0.1395], ["Ba", "4i", 0.4318, 0, 0.7636], ["Bi", "4i", 0.0806, 0, 0.7864], ["Bi", "4i", 0.2215, 0, 0.3361], ["O", "2b", 0, 0.5, 0]], "relaxed_in": "r²SCAN+rVV10", "starting_structure": "a calculated one from the Alexandria database"}, "ground_state": {"method": "r²SCAN+rVV10", "program": "our DFT code", "energy_above_hull_meV_per_atom": 110, "magnetic_order": "none"}, "notes_on_the_results": {"notes": ["The highest energy at which Ba 5p holds most of the states is −12.31 eV, and the next band begins 2.55 eV above that."]}, "run_times": {"this_property": ["Our DFT code, r²SCAN+rVV10 single point with density of states, 2 runs (12 atoms, 5×5×5 k-mesh, 11×11×11 k-mesh for the density of states): 97 s to 2.1 min each on 16 vCPUs (AMD EPYC).", "Of these, the runs added for the analysis of the shells (methods run: r²SCAN+rVV10) used 26 vCPU-minutes.", "Of these, the runs added for the analysis of the band edges (methods run: r²SCAN+rVV10) used 33 vCPU-minutes.", "A calculation may also rest on runs that weren't added for it."]}}